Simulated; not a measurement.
{"formula": "Hf3TiN4", "space_group": "Pm-3m", "property": "dilute substitutional solute", "of": {"solute": "O", "on_the_site_of": "N"}, "method": {"name": "r²SCAN supercell, relaxed in a fixed cell and corrected for its strain", "program": "dft", "known_error": "In pure non-magnetic metals, plain r²SCAN missed 22 measured heats of solution by 0.13 eV on average and up to 0.5, 32 changes of volume by 0.6 Å³ and up to 3.8, with transition metals' the worst, and 18 bindings with a vacancy by 0.07 eV and up to 0.2, and all three heats at saturation were 0.3 to 0.7 eV too high; no compound was checked; no magnet was checked in this functional."}, "notes": ["No site between the atoms was calculated. Each relaxation kept its starting symmetry, so a lower form with less would have been missed. Zero-point motion and the entropy of vibrations are left out.", "An element's sites are numbered in the order in which the structure lists them.", "The values leave out spin–orbit coupling."], "caution": "The crystal's structure or ground state is in some doubt; see the notes after the results.", "structure": {"cell": {"a": 4.469}, "sites": [["Hf", "3c", 0, 0.5, 0.5], ["Ti", "1a", 0, 0, 0], ["N", "1b", 0.5, 0.5, 0.5], ["N", "3d", 0.5, 0, 0]], "relaxed_in": "r²SCAN", "starting_structure": "an ordered model of a disordered alloy, made by putting other elements into a structure from the Materials Project or the Crystallography Open Database and relaxing it with the learned potential PET-OMat"}, "values": {"heat_of_solution_from_its_element_eV": null, "heat_of_solution_at_saturation_eV": null, "change_of_volume_Å3_per_solute_atom": null}, "ground_state": {"method": "r²SCAN", "program": "dft", "energy_above_hull_meV_per_atom": 42, "magnetic_order": "antiferromagnetic"}, "notes_on_the_results": {"notes": ["One atom of O took the place of one of N in an antiferromagnetic supercell of 96 atoms that repeats every 10.0 Å, and the atoms were relaxed in the fixed cell. Each of three unlike sites was calculated.", "With the O on N2, a check fails. It changes the moments of atoms over 5.5 Å away by up to 0.7 μB, so the supercell has left the crystal's magnetic state. So the numbers below are only as calculated, and none counts as a value.", "Its heat of solution on N2 is −4.23 eV, counted from O₂ molecules, so dissolving it gives off heat. That is for the growth of the host that favours the solute most, with a chemical potential, counted from the element at 0 K, of −2.92 eV for N, in equilibrium with solid HfN from OQMD and solid Ti₆N₅ from Alexandria. It would be −4.22 eV on N2 and −3.77 eV on N1. At saturation the heat on N2 is 1.02 eV, with chemical potentials, counted from the elements at 0 K, of −5.24 eV for O and −2.92 eV for N, in equilibrium with solid HfN from OQMD, solid HfO₂ from the Materials Project and solid Ti₆N₅ from Alexandria. That heat depends on how stable solid HfN and solid Ti₆N₅ really are, for which only a predicted structure was used. The higher that is, the less dissolves there. The other elements' sites weren't calculated, and may be cheaper. The host lies 42 meV per atom above its competing phases, which set the chemical potentials. Its own atoms' are on average that much higher, and one element's may be several times that, which would shift the heats.", "Relaxing moves the nearest atoms: 4 Hf by 0.08 Å outwards on average; 2 Ti by 0.16 Å outwards on average. By the cell's stress and the host's bulk modulus, each atom of O would swell the crystal by 0.8 Å³, or 7% of a mean atom's volume. The O has next to no moment.", "The remaining notes are on the crystal's structure and ground state.", "Only some starts reach its moments, and DFT often gives such a metal moments that the real one lacks, so this one's may not be real.", "Relaxing the crystal in its magnetic order failed or led to another order, so its structure is not its own minimum."]}, "run_times": {"this_property": ["Choice of a supercell: 2 s on 16 vCPUs (AMD EPYC).", "r²SCAN single point, 3 runs (16 atoms, 864 k-points, spin-polarised): 64 s to 2.6 min each on 16 vCPUs, summing to 4.8 min.", "r²SCAN single point, 3 runs (96 atoms, 144 k-points, spin-polarised): 7.9 to 39 min each on 32 vCPUs, summing to 56 min.", "r²SCAN relaxation in a fixed cell, 6 runs (96 atoms, 18 k-points, spin-polarised): from 3.8 min (5 steps) to 13 min (7 steps) on 16 vCPUs (AMD EPYC), summing to 43 min.", "Together these used 43 vCPU-hours.", "Its runs, timed or not, include those on the perfect crystal, but not any shared ones behind its elements' energies and its competing phases."]}}